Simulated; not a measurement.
{"formula": "Sr2In2O5", "space_group": "Ima2", "property": "core-level binding energy in X-ray photoemission", "of": {"line": "O 1s"}, "method": {"name": "HSE06 without the valence electrons' spin–orbit coupling, with a core electron taken out of one atom in a supercell of 72 atoms, and the valence electrons relaxed (ΔSCF)", "program": "dft", "known_error": "In our tests without moments, this calculation in HSE06 missed 25 measured lines of B to Ti by 0.45 eV on average, mostly on the low side."}, "notes": ["The hole leaves the supercell charged. The DFT code adds 0.43 eV for its periodic images, with the electrons' permittivity of 3.8 to 4.0 that it gives in r²SCAN.", "Counted from the valence band's top, an energy tells as much of that top as of the atom's charge, and a spectrum that is counted from the Fermi level would lie higher.", "The sites of O are numbered as the structure lists them, and a value without a site is the mean over its atoms.", "The energies are the calculation's own, with no measured line to set their scale. In the supercell, the DFT code's search for a lower state of the electrons was off. Satellites, vibrations and surfaces are left out.", "The remaining notes are on the crystal's structure and ground state.", "The gap of an oxide of Zn, Cd, In or tetravalent Sn in r²SCAN is often half the real one."], "structure": {"cell": {"a": 15.862, "b": 6.066, "c": 5.837}, "sites": [["Sr", "8c", 0.107, 0.025, 0], ["In", "4a", 0, 0, 0.4866], ["In", "4b", 0.25, 0.5634, 0.028], ["O", "4b", 0.25, 0.6178, 0.3858], ["O", "8c", 0.0161, 0.7442, 0.2403], ["O", "8c", 0.1385, 0.0782, 0.4436]], "relaxed_in": "r²SCAN", "starting_structure": "a measured one from the Crystallography Open Database"}, "values": {"binding_energy_from_the_valence_band_top_eV": 527.18, "binding_energy_from_the_valence_band_top_by_site_eV": {"O1": 527.8, "O2": 526.85, "O3": 527.2}, "counted_from": "the valence band's top"}, "ground_state": {"method": "r²SCAN", "program": "dft", "energy_above_hull_meV_per_atom": 46, "magnetic_order": "none"}, "notes_on_the_results": {"notes": ["The same calculation in plain r²SCAN gives a mean of 528.47 eV. Part of that difference is the core's own, and alike in all of the element's crystals."]}, "run_times": {"this_property": ["HSE06 single point (18 atoms, 32 k-points): 19 s on 16 vCPUs (AMD EPYC).", "r²SCAN DFPT permittivity and Born charges with their ground state (18 atoms, 64 k-points, 64-point k-mesh for the density and further k-points of its own for the field's response): 40 s on 16 vCPUs (AMD EPYC).", "pydefect, image-charge correction: 1 s on 4 vCPUs (AMD EPYC).", "HSE06 ΔSCF core-level binding energy from a ground state and a spin-polarised core-hole run, 3 runs (72 atoms, 8 k-points): 22 to 49 min each on 32 vCPUs, summing to 1.9 h.", "r²SCAN single point (18 atoms, 32 k-points): 13 s on 4 vCPUs (Intel Xeon).", "r²SCAN ΔSCF core-level binding energy from a ground state and a spin-polarised core-hole run, 3 runs (72 atoms, 8 k-points): 67 to 80 s each on 16 vCPUs (AMD EPYC), summing to 3.6 min.", "Together these used 63 vCPU-hours."]}}